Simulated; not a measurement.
{"formula": "GaUBr6", "space_group": "C2/m", "property": "band gap", "method": {"name": "HSE06, without phonons or spin–orbit coupling", "program": "dft", "known_error": "We have no test on such magnets, and in our tests on four magnetic dioxides of actinides HSE06 missed the measured gap by 0.3 eV on average."}, "notes": ["Whether the gap is direct is judged in the zone of the magnetic cell, which is twice as large as the crystal's primitive cell and folds its bands.", "Spin–orbit coupling, which is left out, splits a partly filled f shell, and may change this gap markedly.", "The remaining notes are on the crystal's structure and ground state.", "A partly filled 5f shell has several states in r²SCAN, and a calculation can end in one that is up to 0.1 eV per atom above the lowest, with another gap and another ranking of the magnetic orders.", "The ground state's moments on uranium are the spins alone, without the orbital moments that spin–orbit coupling brings. The real moments on uranium, and their order, may be quite different, or they may vanish.", "r²SCAN puts the filled 5f levels of uranium too high and the empty ones too low, so the real gap may be much wider than r²SCAN's, as it was by 1.5 to 2 eV in our tests of three dioxides.", "r²SCAN+rVV10 can choose the wrong magnetic order, or give one to a crystal that really has none."], "values": {"band_gap_eV": 1.53, "gap_type": "indirect, but nearly direct", "least_direct_gap_eV": 1.54, "band_gap_with_spin_orbit_eV": null}, "structure": {"cell": {"a": 7.138, "b": 11.371, "c": 6.979, "beta": 105.84}, "sites": [["Ga", "2a", 0, 0, 0], ["U", "2d", 0, 0.5, 0.5], ["Br", "4i", 0.2442, 0, 0.7196], ["Br", "8j", 0.2165, 0.3364, 0.7431]], "relaxed_in": "r²SCAN+rVV10", "starting_structure": "a calculated one from the Alexandria database"}, "ground_state": {"method": "r²SCAN+rVV10", "program": "dft", "energy_above_hull_meV_per_atom": 139, "band_gap_eV": 0.97, "band_gap_with_spin_orbit_eV": 0.93, "magnetic_order": "antiferromagnetic"}, "notes_on_the_results": {"notes": ["HSE06 with spin–orbit coupling isn't set up here for magnets. The change that the coupling makes in r²SCAN+rVV10 would leave a gap of 1.48 eV, but what it does to this partly filled shell there needn't hold in HSE06."]}, "run_times": {"this_property": ["HSE06 single point with band energies (16 atoms, 18 k-points, bands at 9 k-points, spin-polarised): 8.4 min on 32 vCPUs (Intel Xeon).", "PBEsol+U single point, 2 runs (16 atoms, 6 k-points, spin-polarised): 12 to 33 s each on 4 vCPUs (Intel Xeon).", "PBEsol+U search for the lowest filling of the orbitals (16 atoms, 6 k-points, spin-polarised, light settings): 7.0 min on 4 vCPUs (Intel Xeon).", "HSE06 single point with band energies, with its SCF unconverged, 2 runs (16 atoms, 18 k-points, bands at 9 k-points, spin-polarised): 2.0 to 5.3 min each on 32 vCPUs (Intel Xeon).", "Together these used 8.9 vCPU-hours."]}}